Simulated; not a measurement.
{"formula": "Mg3Hf2ZrN6", "space_group": "C2/m", "property": "Seebeck coefficient against doping and temperature", "of": {"carriers": "holes"}, "method": {"name": "Boltzmann equation at a constant relaxation time, on HSE06's bands with spin–orbit coupling, as our own script fitted them to its levels and r²SCAN's", "program": "The DFT code and BoltzTraP2 26.3.1", "known_error": "In our only tests with gaps over 1 eV in r²SCAN, on three oxides and TiCoSb, whose gaps reach 2.2 eV, it fell short of all 14 measured coefficients, typically by a third."}, "notes": ["BoltzTraP2 interpolated the bands from 625 k-points that symmetry leaves distinct, and misses further points near the edges by about 2 meV.", "Each mass is that of one parabolic band with as many holes and the same conductivity or Seebeck coefficient.", "The values without an axis are for grains of all orientations side by side. In so low a symmetry the axes are the conductivity's principal ones, which are found anew at each doping and temperature.", "While one sign of carrier conducts, the coefficient depends on how the relaxation time changes with energy, and not on its length. The second set of values has scattering in proportion to the density of states, which in doped crystals missed measurements by more, nearly always falling short, and sometimes had the wrong sign.", "Doping only moves the Fermi level in the static crystal's bands, which is crude at 10²¹ per cm³. Phonon drag and polarons are left out, and whether the crystal can be so doped or so heated isn't calculated.", "The remaining notes are on the crystal's structure and ground state.", "The gap in r²SCAN is typically 20 to 30% too narrow, by our tests."], "caution": "Some of these results are doubtful; see the notes after them.", "structure": {"cell": {"a": 5.529, "b": 9.576, "c": 5.443, "beta": 109.79}, "sites": [["Mg", "2a", 0, 0, 0], ["Mg", "4g", 0, 0.333, 0], ["Hf", "4h", 0, 0.1667, 0.5], ["Zr", "2d", 0, 0.5, 0.5], ["N", "4i", 0.2437, 0, 0.7377], ["N", "8j", 0.2468, 0.3322, 0.7372]], "relaxed_in": "r²SCAN", "starting_structure": "a calculated one from the Alexandria database"}, "values": {"net_doping_per_cm3": [1e+18, 1e+19, 1e+20, 1e+21], "seebeck_coefficient_microvolt_per_K": {"300 K": [530, 342, 198, 77], "600 K": [687, 490, 300, 133], "900 K": [750, 552, 356, 173]}, "seebeck_coefficient_with_scattering_by_density_of_states_microvolt_per_K": {"300 K": [391, 201, 59, 58], "600 K": [551, 355, 181, 93], "900 K": [645, 448, 261, 122]}, "seebeck_coefficient_by_axis_microvolt_per_K": {"best conducting": {"300 K": [503, 314, 172, 69], "600 K": [710, 512, 313, 118], "900 K": [745, 547, 348, 153]}, "second": {"300 K": [503, 314, 173, 83], "600 K": [675, 478, 293, 142], "900 K": [753, 555, 361, 184]}, "third": {"300 K": [635, 440, 255, 82], "600 K": [674, 478, 292, 143], "900 K": [753, 555, 361, 185]}}, "conductivity_over_relaxation_time_1e18_per_ohm_m_s": {"300 K": [0.037, 0.36, 3.1, 26], "600 K": [0.029, 0.29, 2.8, 26], "900 K": [0.027, 0.27, 2.7, 26]}, "conductivity_over_relaxation_time_by_axis_1e18_per_ohm_m_s": {"best conducting": {"300 K": [0.043, 0.41, 3.2, 32], "600 K": [0.03, 0.3, 3.0, 30], "900 K": [0.029, 0.29, 2.9, 28]}, "second": {"300 K": [0.043, 0.41, 3.2, 22], "600 K": [0.028, 0.28, 2.7, 24], "900 K": [0.026, 0.26, 2.6, 25]}, "third": {"300 K": [0.023, 0.24, 2.9, 22], "600 K": [0.028, 0.28, 2.7, 24], "900 K": [0.026, 0.26, 2.6, 25]}}, "fermi_level_below_the_valence_band_top_eV": {"300 K": [-0.08, -0.02, 0.06, 0.18], "600 K": [-0.25, -0.13, 0.0, 0.17], "900 K": [-0.44, -0.26, -0.08, 0.14]}, "conductivity_mass_in_electron_masses": {"300 K": [0.77, 0.79, 0.91, 1.1], "600 K": [0.98, 0.99, 1.0, 1.1], "900 K": [1.0, 1.0, 1.1, 1.1]}, "seebeck_mass_in_electron_masses": {"300 K": [1.3, 1.4, 2.0, 2.7], "600 K": [2.2, 2.3, 2.4, 2.6], "900 K": [2.4, 2.4, 2.5, 2.5]}, "highest_power_factor_over_relaxation_time_1e10_W_per_m_K2_s": {"300 K": 16, "600 K": 46, "900 K": 78}, "doping_at_that_power_factor_per_cm3": {"300 K": 4e+20, "600 K": 1e+21, "900 K": 1e+21}, "seebeck_coefficient_at_that_power_factor_microvolt_per_K": {"300 K": 122, "600 K": 133, "900 K": 173}, "gap_of_these_bands_eV": 2.09}, "ground_state": {"method": "r²SCAN", "program": "dft", "energy_above_hull_meV_per_atom": 13, "magnetic_order": "none"}, "notes_on_the_results": {"notes": ["The bands are r²SCAN's, corrected by a fit to HSE06's own levels at 40 k-points. Near the edges the fit misses a point that is left out of it by about 4 meV, on average.", "The bands have a gap of 2.09 eV, against a gap of 1.50 eV in r²SCAN with spin–orbit coupling.", "Within 0.3 eV of their top, the valence bands have maxima at Γ (one valley), at Γ (one valley, 0.07 eV lower), at a point near k = (0, 0.38, 0) (2 valleys, 0.08 eV lower) and at Γ (one valley, 0.18 eV lower). Here k is in the reciprocal axes of the conventional cell. Valleys with a barrier of under 15 meV between them count as one.", "The highest power factor is sought among the dopings of 10¹⁷ to 10²¹ per cm³ that give the coefficient the carriers' own sign, and leave the Fermi level within 0.5 eV of the gap. At 600 and 900 K it is still rising at one of those limits."]}, "run_times": {"this_property": ["r²SCAN+SOC single point with band energies, 10 runs (12 atoms, 80 k-points): from 7 s (bands at 10 k-points) to 38 s (bands at 102 k-points) on 16 vCPUs, summing to 3.6 min.", "Gaussian-process model of a hybrid's correction to the bands, 3 runs: 1 to 2 s each on 4 vCPUs (Intel Xeon), summing to 5 s.", "HSE06+SOC single point with band energies, 2 runs (12 atoms, 3×3×3 k-mesh, light settings): 68 s (bands at 12 k-points) and 1.8 min (bands at 18 k-points) on 16 vCPUs (Intel Xeon).", "BoltzTraP2, band interpolation and Boltzmann transport (12 atoms, 8 bands, 625 irreducible k-points): 9 s on 4 vCPUs (Intel Xeon).", "BoltzTraP2, band interpolation and search for valleys (12 atoms, 8 bands, 625 irreducible k-points): 5 s on 4 vCPUs (Intel Xeon).", "Together these used 1.8 vCPU-hours."]}}